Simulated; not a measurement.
{"series": "Ions by the loss of X from Ir(NH2)X, in the gas", "what_changes": "the ligand X", "about": "These values are gathered from the members' own records, and the series may have further members that aren't given here. A pair of members is compared in the methods that have both. The methods disagree on it if two put it in opposite orders, each by more than any stated margin, and it's otherwise too close to tell if one is within that margin. Signs are counted likewise. A percentage is null where the mean size is within the margin. Agreement between methods doesn't show that they're right.", "quantities": [{"quantity": "the threshold at 0 K of dissociative attachment, with the electron on what is lost, in eV", "methods_and_checks": ["A threshold is the least energy that an electron has to bring for the parts at rest, with no barrier or resonance calculated, and a negative one means that the step gives out energy. Single points in PySCF, in a triple-zeta basis with diffuse functions (quadruple zeta for CCSD(T)), on ωB97X-D3(BJ) structures, with a shared spin–orbit shift and, unless the value is vertical, zero-point energy. A member may never have been made. Each ion has the lowest form that any start reached. Other isomers weren't searched for, and may lie lower. Thresholds of attachment aren't checked against measurements."], "members": [{"member": "e⁻ + IrF(NH2) → Ir(NH2) + F⁻ (X = F)", "note": "The quartet of IrF(NH2) lies too close to its doublet to be sure of its spin. In the reference determinant of B2GP-PLYP-D3(BJ), IrF(NH2) is a mixture of spins (⟨S²⟩ is 1.01, against 0.75 for a pure doublet), which makes B2GP-PLYP-D3(BJ) less sure.", "ωB97M-V": 1.35, "PBE0-D3(BJ)": 1.42, "r²SCAN-D4": 1.63, "B2GP-PLYP-D3(BJ)": 1.27, "CCSD(T)": 1.41}, {"member": "e⁻ + IrCl(NH2) → Ir(NH2) + Cl⁻ (X = Cl)", "note": "The quartet of IrCl(NH2) lies too close to its doublet to be sure of its spin. In the reference determinant of CCSD(T), IrCl(NH2) is a mixture of spins (⟨S²⟩ is 0.91, against 0.75 for a pure doublet), which makes CCSD(T) and B2GP-PLYP-D3(BJ) less sure.", "ωB97M-V": 0.28, "PBE0-D3(BJ)": 0.4, "r²SCAN-D4": 0.52, "B2GP-PLYP-D3(BJ)": 0.27, "CCSD(T)": 0.38}, {"member": "e⁻ + Ir(NH2)2 → Ir(NH2) + NH2⁻ (X = NH2, amido)", "ωB97M-V": 2.92, "PBE0-D3(BJ)": 3.1, "r²SCAN-D4": 3.14, "B2GP-PLYP-D3(BJ)": 3.03, "CCSD(T)": 2.99}], "agreement": {"margin": 0.05, "all methods": {"on_each_member's_sign": {"agree": 3, "disagree": 0}, "on_each_pair's_order": {"agree": 3, "disagree": 0}}, "PBE0-D3(BJ) against ωB97M-V": {"on_each_member's_sign": {"agree": 3, "disagree": 0}, "on_each_pair's_order": {"agree": 3, "disagree": 0}, "mean_difference": 0.123, "mean_absolute_difference_as_percent_of_the_mean_size": 8.1, "mean_absolute_difference_in_changes_between_members_as_percent_of_their_mean_size": 4.2}, "r²SCAN-D4 against ωB97M-V": {"on_each_member's_sign": {"agree": 3, "disagree": 0}, "on_each_pair's_order": {"agree": 3, "disagree": 0}, "mean_difference": 0.247, "mean_absolute_difference_as_percent_of_the_mean_size": 16.3, "mean_absolute_difference_in_changes_between_members_as_percent_of_their_mean_size": 2.3}, "B2GP-PLYP-D3(BJ) against ωB97M-V": {"on_each_member's_sign": {"agree": 3, "disagree": 0}, "on_each_pair's_order": {"agree": 3, "disagree": 0}, "mean_difference": 0.00667, "mean_absolute_difference_as_percent_of_the_mean_size": 4.4, "mean_absolute_difference_in_changes_between_members_as_percent_of_their_mean_size": 7.2}, "CCSD(T) against ωB97M-V": {"on_each_member's_sign": {"agree": 3, "disagree": 0}, "on_each_pair's_order": {"agree": 3, "disagree": 0}, "mean_difference": 0.0767, "mean_absolute_difference_as_percent_of_the_mean_size": 5.1, "mean_absolute_difference_in_changes_between_members_as_percent_of_their_mean_size": 1.5}}}, {"quantity": "the threshold at 0 K of dissociative ionisation, in eV", "methods_and_checks": ["A threshold is the least energy that an electron has to bring for the parts at rest, with no barrier or resonance calculated, and a negative one means that the step gives out energy. Single points in PySCF, in a triple-zeta basis with diffuse functions (quadruple zeta for CCSD(T)), on ωB97X-D3(BJ) structures, with a shared spin–orbit shift and, unless the value is vertical, zero-point energy. A member may never have been made. Each ion has the lowest form that any start reached. Other isomers weren't searched for, and may lie lower. The check that follows covers only the members that are marked as within it. On 16 measured thresholds of dissociative ionisation (of halomethanes, three hydrides and three carbonyls), ωB97M-V is off by a mean of 0.25 eV (2.1%), which passes the limit of 3% that was set beforehand, as do its trends."], "members": [{"member": "e⁻ + IrF(NH2) → Ir(NH2)⁺ + F + 2 e⁻ (X = F)", "note": "The quartet of IrF(NH2) lies too close to its doublet to be sure of its spin. In the reference determinant of B2GP-PLYP-D3(BJ), IrF(NH2) is a mixture of spins (⟨S²⟩ is 1.01, against 0.75 for a pure doublet), which makes B2GP-PLYP-D3(BJ) less sure.", "ωB97M-V": 12.73, "PBE0-D3(BJ)": 12.61, "r²SCAN-D4": 12.98, "B2GP-PLYP-D3(BJ)": 12.7, "CCSD(T)": 12.89}, {"member": "e⁻ + IrCl(NH2) → Ir(NH2)⁺ + Cl + 2 e⁻ (X = Cl)", "note": "The quartet of IrCl(NH2) lies too close to its doublet to be sure of its spin. In the reference determinant of CCSD(T), IrCl(NH2) is a mixture of spins (⟨S²⟩ is 0.91, against 0.75 for a pure doublet), which makes CCSD(T) and B2GP-PLYP-D3(BJ) less sure.", "ωB97M-V": 11.91, "PBE0-D3(BJ)": 11.89, "r²SCAN-D4": 12.16, "B2GP-PLYP-D3(BJ)": 11.86, "CCSD(T)": 12.04}, {"member": "e⁻ + Ir(NH2)2 → Ir(NH2)⁺ + NH2 + 2 e⁻ (X = NH2, amido)", "ωB97M-V": 11.64, "PBE0-D3(BJ)": 11.61, "r²SCAN-D4": 11.74, "B2GP-PLYP-D3(BJ)": 11.75, "CCSD(T)": 11.85}], "agreement": {"margin": 0.05, "all methods": {"on_each_member's_sign": {"agree": 3, "disagree": 0}, "on_each_pair's_order": {"agree": 3, "disagree": 0}}, "PBE0-D3(BJ) against ωB97M-V": {"on_each_member's_sign": {"agree": 3, "disagree": 0}, "on_each_pair's_order": {"agree": 3, "disagree": 0}, "mean_difference": -0.0567, "mean_absolute_difference_as_percent_of_the_mean_size": 0.5, "mean_absolute_difference_in_changes_between_members_as_percent_of_their_mean_size": 9.2}, "r²SCAN-D4 against ωB97M-V": {"on_each_member's_sign": {"agree": 3, "disagree": 0}, "on_each_pair's_order": {"agree": 3, "disagree": 0}, "mean_difference": 0.2, "mean_absolute_difference_as_percent_of_the_mean_size": 1.7, "mean_absolute_difference_in_changes_between_members_as_percent_of_their_mean_size": 13.8}, "B2GP-PLYP-D3(BJ) against ωB97M-V": {"on_each_member's_sign": {"agree": 3, "disagree": 0}, "on_each_pair's_order": {"agree": 3, "disagree": 0}, "mean_difference": 0.01, "mean_absolute_difference_as_percent_of_the_mean_size": 0.5, "mean_absolute_difference_in_changes_between_members_as_percent_of_their_mean_size": 14.7}, "CCSD(T) against ωB97M-V": {"on_each_member's_sign": {"agree": 3, "disagree": 0}, "on_each_pair's_order": {"agree": 3, "disagree": 0}, "mean_difference": 0.167, "mean_absolute_difference_as_percent_of_the_mean_size": 1.4, "mean_absolute_difference_in_changes_between_members_as_percent_of_their_mean_size": 7.3}}}, {"quantity": "the threshold at 0 K of dissociative attachment, with the electron on what remains, in eV", "methods_and_checks": ["A threshold is the least energy that an electron has to bring for the parts at rest, with no barrier or resonance calculated, and a negative one means that the step gives out energy. Single points in PySCF, in a triple-zeta basis with diffuse functions (quadruple zeta for CCSD(T)), on ωB97X-D3(BJ) structures, with a shared spin–orbit shift and, unless the value is vertical, zero-point energy. A member may never have been made. Each ion has the lowest form that any start reached. Other isomers weren't searched for, and may lie lower. Thresholds of attachment aren't checked against measurements."], "members": [{"member": "e⁻ + IrF(NH2) → Ir(NH2)⁻ + F (X = F)", "note": "The quartet of IrF(NH2) lies too close to its doublet to be sure of its spin. In the reference determinant of B2GP-PLYP-D3(BJ), IrF(NH2) is a mixture of spins (⟨S²⟩ is 1.01, against 0.75 for a pure doublet), which makes B2GP-PLYP-D3(BJ) less sure. Its own record has more doubts.", "ωB97M-V": 3.8, "PBE0-D3(BJ)": 3.72, "r²SCAN-D4": 3.96, "B2GP-PLYP-D3(BJ)": 3.71, "CCSD(T)": 3.65}, {"member": "e⁻ + IrCl(NH2) → Ir(NH2)⁻ + Cl (X = Cl)", "note": "The quartet of IrCl(NH2) lies too close to its doublet to be sure of its spin. In the reference determinant of CCSD(T), IrCl(NH2) is a mixture of spins (⟨S²⟩ is 0.91, against 0.75 for a pure doublet), which makes CCSD(T) and B2GP-PLYP-D3(BJ) less sure. Its own record has more doubts.", "ωB97M-V": 2.98, "PBE0-D3(BJ)": 3.0, "r²SCAN-D4": 3.14, "B2GP-PLYP-D3(BJ)": 2.87, "CCSD(T)": 2.8}, {"member": "e⁻ + Ir(NH2)2 → Ir(NH2)⁻ + NH2 (X = NH2, amido)", "note": "In the reference determinant of B2GP-PLYP-D3(BJ), Ir(NH2)⁻ is a mixture of spins (⟨S²⟩ is 1.00, against 0.75 for a pure doublet), which makes B2GP-PLYP-D3(BJ) less sure.", "ωB97M-V": 2.71, "PBE0-D3(BJ)": 2.72, "r²SCAN-D4": 2.72, "B2GP-PLYP-D3(BJ)": 2.77, "CCSD(T)": 2.62}], "agreement": {"margin": 0.05, "all methods": {"on_each_member's_sign": {"agree": 3, "disagree": 0}, "on_each_pair's_order": {"agree": 3, "disagree": 0}}, "PBE0-D3(BJ) against ωB97M-V": {"on_each_member's_sign": {"agree": 3, "disagree": 0}, "on_each_pair's_order": {"agree": 3, "disagree": 0}, "mean_difference": -0.0167, "mean_absolute_difference_as_percent_of_the_mean_size": 1.2, "mean_absolute_difference_in_changes_between_members_as_percent_of_their_mean_size": 9.2}, "r²SCAN-D4 against ωB97M-V": {"on_each_member's_sign": {"agree": 3, "disagree": 0}, "on_each_pair's_order": {"agree": 3, "disagree": 0}, "mean_difference": 0.11, "mean_absolute_difference_as_percent_of_the_mean_size": 3.5, "mean_absolute_difference_in_changes_between_members_as_percent_of_their_mean_size": 13.8}, "B2GP-PLYP-D3(BJ) against ωB97M-V": {"on_each_member's_sign": {"agree": 3, "disagree": 0}, "on_each_pair's_order": {"agree": 3, "disagree": 0}, "mean_difference": -0.0467, "mean_absolute_difference_as_percent_of_the_mean_size": 2.7, "mean_absolute_difference_in_changes_between_members_as_percent_of_their_mean_size": 15.6}, "CCSD(T) against ωB97M-V": {"on_each_member's_sign": {"agree": 3, "disagree": 0}, "on_each_pair's_order": {"agree": 3, "disagree": 0}, "mean_difference": -0.14, "mean_absolute_difference_as_percent_of_the_mean_size": 4.4, "mean_absolute_difference_in_changes_between_members_as_percent_of_their_mean_size": 8.3}}}]}